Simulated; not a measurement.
{"formula": "NiSi", "space_group": "Pmmn", "property": "Raman spectrum", "method": {"name": "harmonic modes at Γ, from force constants by perturbation theory in r²SCAN", "program": "The DFT code, with our own scripts for the modes and their symmetries", "known_error": "In our tests on 8 metals, half of 23 measured Raman lines were met within 2.1%, but three were 13 to 15% off."}, "notes": ["Only a few kinds of bond are examined in naming a mode's motion, so it may also stretch others.", "The lines' areas aren't calculated.", "The k-points can move a metal's low modes far: in our tests a denser mesh raised one by half in one metal, and made a large imaginary one real in another.", "The remaining notes are on the crystal's structure and ground state.", "The measured crystal that matches it was made under high pressure, and may be only metastable at normal pressure.", "A real form can lie above another if it is made at high pressure or temperature. DFT can also misrank two forms, as r²SCAN puts rutile above anatase, and hcp Co above bcc."], "caution": "Some of these results are doubtful; see the notes after them.", "structure": {"origin_choice": 2, "cell": {"a": 2.963, "b": 3.272, "c": 4.669}, "sites": [["Ni", "2a", 0.25, 0.25, 0.1569], ["Si", "2a", 0.25, 0.25, 0.6566]], "relaxed_in": "r²SCAN", "starting_structure": "a measured one from the Crystallography Open Database"}, "values": {"lines_allowed_by_symmetry": 6, "strongest_line_cm-1": null, "strongest_line_percent_of_area": null, "strongest_line_efficiency_1e-9_per_cm_per_sr": null, "total_efficiency_1e-9_per_cm_per_sr": null, "lines": [{"frequency_cm-1": 186, "symmetry": "B2g", "kinetic_energy_and_motion": "Ni 78%, Si 22%"}, {"frequency_cm-1": 203, "symmetry": "B3g", "kinetic_energy_and_motion": "Ni 83%, Si 17%"}, {"frequency_cm-1": 256, "symmetry": "Ag", "kinetic_energy_and_motion": "Ni 95%"}, {"frequency_cm-1": 279, "symmetry": "B2g", "kinetic_energy_and_motion": "Si 78%, Ni 22%"}, {"frequency_cm-1": 331, "symmetry": "B3g", "kinetic_energy_and_motion": "Si 83%, Ni 17%; stretches Ni–Si"}, {"frequency_cm-1": 418, "symmetry": "Ag", "kinetic_energy_and_motion": "Si 95%; stretches Ni–Si"}], "optical_modes_by_where_symmetry_allows_them": {"Raman": "2Ag + 2B2g + 2B3g", "infrared": "B1u + B2u + B3u"}}, "ground_state": {"method": "r²SCAN", "program": "dft", "energy_above_hull_meV_per_atom": 61, "magnetic_order": "none"}, "notes_on_the_results": {"notes": ["In r²SCAN the crystal has no gap, so any laser would be in resonance.", "A separate calculation of its harmonic spectrum, by frozen waves, found no imaginary mode at its own wavevectors.", "The remaining notes are on the crystal's structure and ground state.", "The crystal lies 61 meV per atom above another structure of this formula, a measured one (COD 2300558) in space group Pnma."]}, "run_times": {"this_property": ["r²SCAN DFPT Γ-point phonons with their ground state (4 atoms, 4,488 k-points): 3.6 min on 16 vCPUs (AMD EPYC)."]}}